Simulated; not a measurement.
{"formula": "LaBrCl", "space_group": "Cmcm", "property": "band gap", "method": {"name": "HSE06, without phonons or spin–orbit coupling", "program": "dft", "known_error": "In our tests HSE06 closed several narrow gaps, of up to 0.3 eV, and an optical one of 0.75 eV. A zero can also be false where the real crystal has a lower symmetry."}, "notes": ["The calculation keeps the crystal's symmetry, so it could miss a gap that needs orbitals or charges to order, or atoms to pair."], "values": {"band_gap_eV": 0.0}, "structure": {"cell": {"a": 5.148, "b": 12.391, "c": 5.164}, "sites": [["La", "4c", 0, 0.25, 0.25], ["Br", "4c", 0, 0.6059, 0.25], ["Cl", "4c", 0, 0.8765, 0.25]], "relaxed_in": "r²SCAN+rVV10", "starting_structure": "a calculated one from the Alexandria database"}, "ground_state": {"method": "r²SCAN+rVV10", "program": "dft", "energy_above_hull_meV_per_atom": 42, "band_gap_eV": 0.0, "magnetic_order": "none"}, "notes_on_the_results": {"notes": ["The remaining notes are on the crystal's structure and ground state.", "The crystal's relaxation began in space group P2_1/m with 6 atoms in the primitive cell, and ended within 0.03 Å of the higher symmetry of space group Cmcm."]}, "run_times": {"this_property": ["HSE06 single point with band energies (6 atoms, 120 k-points, bands at 9 k-points): 20 s on 16 vCPUs (Intel Xeon)."]}}